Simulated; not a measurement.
{"formula": "Pd8AuSb2", "space_group": "C2/m", "property": "optical response and colour of a metal", "method": {"name": "r²SCAN", "program": "dft", "known_error": "In our tests on 21 metals, its reflectance near 633 nm missed the measured one by 4 percentage points in the median, but by 19 to 28 in copper, TiN and AuAl₂, and in an earlier test by 38 in VN."}, "notes": ["The spectrum is that of independent particles, without local fields or spin–orbit coupling. The free electrons' damping isn't calculated, but taken as 0.1 eV. The transitions between bands are smeared by 0.1 eV, and their lifetimes, which would smooth peaks and dips, are left out.", "A reflectance is a flat surface's at normal incidence, and the colour is that of its mirror reflection in daylight. They and ε are means over polarisations. The film is free-standing and has that mean ε, and the sunlight is AM1.5G. The sphere is far smaller than the wavelength, and a value for a range is a mean over photon energy.", "The lowest plasmon is taken as the first energy at which ε₁ rises through zero with an ε₂ under 2, or under 5 if that zero is sharp."], "values": {"unscreened_plasma_energy_of_free_electrons_eV": 4.18, "least_unscreened_plasma_energy_over_polarisations_eV": 3.93, "polarisation_of_plasmon_and_onset": "in the direction in which the crystal conducts best", "lowest_plasmon_eV": null, "interband_onset_eV": null, "reflectance_percent": {"450 nm": 53, "550 nm": 56, "633 nm": 59, "650 nm": 60}, "permittivity_at_633_nm": {"ε1": -5.8, "ε2": 17}, "interband_ε2": {"0.5 eV": 106, "0.75 eV": 50, "1 eV": 35, "1.25 eV": 28, "1.5 eV": 21, "2 eV": 17, "3 eV": 11, "5 eV": 5.7}, "plasmonic_quality_−ε1/ε2_at_633_nm": 0.34, "colour_CIELAB": {"L*": 80, "a*": 1, "b*": 3, "C*": 3}, "sunlight_absorbed_by_an_opaque_piece_percent": 36, "daylight_through_a_10_nm_film_percent": 27, "width_of_hyperbolic_range_eV": 0.0, "absorption_of_a_small_sphere_in_water_um2_per_um3": {"400 to 700 nm": 19, "700 to 1350 nm": 5.2}, "mean_interband_ε2_from_800_to_2500_nm": 41}, "structure": {"cell": {"a": 14.632, "b": 4.067, "c": 6.518, "beta": 111.1}, "sites": [["Pd", "4i", 0.0909, 0, 0.4597], ["Pd", "4i", 0.1742, 0, 0.9234], ["Pd", "4i", 0.3454, 0, 0.7749], ["Pd", "4i", 0.4641, 0, 0.2625], ["Au", "2a", 0, 0, 0], ["Sb", "4i", 0.2967, 0, 0.3293]], "relaxed_in": "r²SCAN", "starting_structure": "a calculated one from the Alexandria database"}, "ground_state": {"method": "r²SCAN", "program": "dft", "energy_above_hull_meV_per_atom": 39, "magnetic_order": "none"}, "notes_on_the_results": {"notes": ["The free electrons' plasma energy is 4.18 eV (4.4 along b, 4.2 at 49° from a and 3.9 at 28° from c). The plasmon is given for light polarised in the direction in which the crystal conducts best. That polarisation's ε₁ first rises through zero at 5.40 eV, but with an ε₂ of 5.7 that is too damped to count as a plasmon. That polarisation has no plasmon up to 24 eV.", "For light polarised in the direction in which the crystal conducts best, the ε₂ of the transitions between bands is already over 1 at 0.3 eV, the lowest energy that is looked at, so no onset is given.", "At 633 nm, depending on the polarisation, the reflectance runs from 57 to 61%, a contrast of 4 points.", "The absorption of a small sphere of it in water has no strong, clear peak between 0.5 and 5 eV, but rises to 72 μm² per μm³ by 5 eV. The sphere's plasmon needs ε₁ near −3.5 and a small ε₂.", "From 4.64 eV to 5.59 eV, ε₁ is negative for one polarisation and positive for another, and that is the widest of several such stretches. But to count as hyperbolic it has to be larger in size than ε₂ in both, and no such range is 0.05 eV wide. Within that stretch it comes nearest at 5.12 eV, where ε is −0.64 + 5.2i at 36° from a and 0.30 + 6.0i at 15° from c."]}, "run_times": {"this_property": ["r²SCAN single point with independent-particle optics (11 atoms, 384 k-points, 194 bands, k·p interpolation between the k-points): 79 s on 16 vCPUs (AMD EPYC)."]}}